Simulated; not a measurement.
{"formula": "LaPd8Al4", "space_group": "I4/mmm", "property": "optical response and colour of a metal", "method": {"name": "r²SCAN", "program": "dft", "known_error": "In our tests on 21 metals, its reflectance near 633 nm missed the measured one by 4 percentage points in the median, but by 19 to 28 in copper, TiN and AuAl₂, and in an earlier test by 38 in VN."}, "notes": ["The spectrum is that of independent particles, without local fields or spin–orbit coupling. The free electrons' damping isn't calculated, but taken as 0.1 eV. The transitions between bands are smeared by 0.1 eV, and their lifetimes, which would smooth peaks and dips, are left out.", "A reflectance is a flat surface's at normal incidence, and the colour is that of its mirror reflection in daylight. They and ε are means over polarisations. The film is free-standing and has that mean ε, and the sunlight is AM1.5G. The sphere is far smaller than the wavelength, and a value for a range is a mean over photon energy.", "r²SCAN misplaces the f levels of La, so the transitions from or to them are unreliable.", "The lowest plasmon is taken as the first energy at which ε₁ rises through zero with an ε₂ under 2, or under 5 if that zero is sharp. The strongest peak of energy loss can lie far higher. Over 8 eV ε₁ often grazes zero, so the plasmon can be many eV wide, and another zero could have counted. Its energy hasn't been tested against measurement."], "values": {"unscreened_plasma_energy_of_free_electrons_eV": 4.46, "least_unscreened_plasma_energy_over_polarisations_eV": 4.37, "polarisation_of_plasmon_and_onset": "none, as they are those of the mean ε", "lowest_plasmon_eV": 12.95, "interband_onset_eV": null, "reflectance_percent": {"450 nm": 51, "550 nm": 55, "633 nm": 59, "650 nm": 59}, "permittivity_at_633_nm": {"ε1": -5.7, "ε2": 19}, "interband_ε2": {"0.5 eV": 85, "0.75 eV": 50, "1 eV": 32, "1.25 eV": 28, "1.5 eV": 24, "2 eV": 18, "3 eV": 12, "5 eV": 5.6}, "plasmonic_quality_−ε1/ε2_at_633_nm": 0.3, "colour_CIELAB": {"L*": 80, "a*": 3, "b*": 5, "C*": 6}, "sunlight_absorbed_by_an_opaque_piece_percent": 37, "daylight_through_a_10_nm_film_percent": 28, "width_of_hyperbolic_range_eV": 0.0, "absorption_of_a_small_sphere_in_water_um2_per_um3": {"400 to 700 nm": 19, "700 to 1350 nm": 5.3}, "mean_interband_ε2_from_800_to_2500_nm": 40}, "structure": {"cell": {"a": 8.805, "c": 5.385}, "sites": [["La", "2a", 0, 0, 0], ["Pd", "8i", 0.3383, 0, 0], ["Pd", "8j", 0.2736, 0.5, 0], ["Al", "8f", 0.25, 0.25, 0.25]], "relaxed_in": "r²SCAN", "starting_structure": "a calculated one from the Alexandria database"}, "ground_state": {"method": "r²SCAN", "program": "dft", "energy_above_hull_meV_per_atom": 62, "magnetic_order": "none"}, "notes_on_the_results": {"notes": ["The free electrons' plasma energy is 4.46 eV (4.5 across c and 4.4 along c). The mean ε₁ first rises through zero at 6.48 eV, but with an ε₂ of 3.5 that is too damped to count as a plasmon. With such a loss a zero counts only if its width is under a fifth of its energy, and this one's width is 4.38 eV. The lowest zero that is sharp, or has little loss, is the plasmon at 12.95 eV.", "The mean ε₂ of the transitions between bands is already over 1 at 0.3 eV, the lowest energy that is looked at, so no onset is given. A clear window, in which it stays under 1 just above the plasmon, is looked for only where the plasmon lies under 5 eV.", "At 633 nm, depending on the polarisation, it reflects 61% across c and 55% along c, a contrast of 6 points.", "The absorption of a small sphere of it in water has no strong, clear peak between 0.5 and 5 eV, but rises to 82 μm² per μm³ by 5 eV. The sphere's plasmon needs ε₁ near −3.5 and a small ε₂.", "From 6.59 eV to 7.43 eV, ε₁ is negative for one polarisation and positive for another, and that is the widest of several such stretches. But to count as hyperbolic it has to be larger in size than ε₂ in both, and no such range is 0.05 eV wide. Within that stretch it comes nearest at 6.76 eV, where ε is 0.53 + 3.2i across c and −0.43 + 4.0i along c."]}, "run_times": {"this_property": ["r²SCAN single point with independent-particle optics (13 atoms, 320 k-points, 80-point k-mesh for the optics, 200 bands, k·p interpolation between the k-points): 2.3 min on 4 vCPUs (Intel Xeon)."]}}